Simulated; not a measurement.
{"formula": "ZrTiCo11", "space_group": "Imm2", "property": "orbital make-up of the electronic states", "method": {"name": "r²SCAN, with Löwdin's projections of the states", "program": "our DFT code", "known_error": "In our tests on 61 crystals, our DFT code and VASP agreed within 0.05 eV on a centre and 1 point on a share nine times in ten, but another choice of orbitals often changes a share by 10 to 60% of itself, and typically moves a centre by 0.1 eV, or by 0.3 for an early metal's d and 0.7 for a metal's p."}, "notes": ["Our DFT code projects the states on free atoms' orbitals, made orthogonal by Löwdin's method, and our own script averages over energy, so counts and shares are approximate.", "A shell's centre is the mean energy of the middle 80% of its filled states, over all its element's atoms, and its marks are the means around their 10% and 90% points. Its count includes its share of the bonds, so a formally empty shell has one too.", "Energies are from the Fermi level, and states are counted down to −12 eV, or −17 for Zr 4d and Ti 3d. A shell may have gaps between its marks, so its centre is a mean and needn't be a level. Weight in a distant band can pull a mark far out, and the centre too.", "Densities of states are of both spins, and are converged to about 5%, except beside narrow peaks and in dips. Those at the Fermi level are averaged over about 0.1 eV, so beside a steep edge they take in its tail.", "The rest of the states lies in shells that aren't named, such as most elements' outer s, or in no orbital, as between the atoms. Most metals' empty p shells aren't projected on, so their neighbours' counts and shares take in part of that weight.", "The remaining notes are on the crystal's structure and ground state.", "r²SCAN puts the magnetic metals Cr, Fe and Co too low in energy beside many of their compounds, so one that has been made can seem unstable, most of all where that element is among its competing phases.", "r²SCAN can give a metal moments that are too large, or that the real one lacks, and can choose the wrong order."], "values": {"filled_shells": {"Zr 4d": {"electrons_per_atom": 3.2, "centre_eV": -2.63, "lower_mark_eV": -5.2, "upper_mark_eV": -0.4}, "Ti 3d": {"electrons_per_atom": 3.0, "centre_eV": -2.49, "lower_mark_eV": -4.9, "upper_mark_eV": -0.4}, "Co 3d": {"electrons_per_atom": 7.7, "centre_eV": -2.92, "lower_mark_eV": -4.9, "upper_mark_eV": -1.0}}, "states_at_the_fermi_level_per_eV_per_atom": 0.75, "mean_states_per_eV_per_atom_in_ranges_from_the_fermi_level": {"−1.5 to 0 eV": 0.8, "−0.3 to 0 eV": 0.8, "0 to 0.3 eV": 0.96, "0 to 1.5 eV": 1.16}, "shares_at_the_fermi_level_percent": {"Co 3d": 73, "Ti 3d": 8, "Zr 4d": 8, "the rest": 11}, "states_at_the_fermi_level_per_eV_per_atom_of_its_element": {"Zr 4d": 0.76, "Ti 3d": 0.82, "Co 3d": 0.64}}, "structure": {"cell": {"a": 4.61, "b": 8.248, "c": 8.26}, "sites": [["Zr", "2a", 0, 0, 0], ["Ti", "2a", 0, 0, 0.3735], ["Co", "2a", 0, 0, 0.662], ["Co", "2b", 0, 0.5, 0.286], ["Co", "2b", 0, 0.5, 0.7226], ["Co", "4d", 0, 0.2819, 0.5095], ["Co", "4d", 0, 0.3566, 0.0092], ["Co", "8e", 0.2482, 0.2461, 0.7554]], "relaxed_in": "r²SCAN", "starting_structure": "a calculated one, made by putting other elements into a structure from the Materials Project or the Crystallography Open Database and relaxing it with the learned potential PET-OMat"}, "ground_state": {"method": "r²SCAN", "program": "our DFT code", "energy_above_hull_meV_per_atom": 26, "magnetic_order": "ferromagnetic"}, "notes_on_the_results": {"notes": ["Within 1.5 eV of the Fermi level the density of states, per eV and atom and averaged over about 0.1 eV, is highest (1.49) at +0.70 eV. Within 1.5 eV of the Fermi level it is lowest (0.59) at −0.85 eV."]}, "run_times": {"this_property": ["Our DFT code, r²SCAN single point with density of states (13 atoms, 9×9×9 k-mesh, 16×16×16 k-mesh for the density of states, spin-polarised): 6.6 min on 16 vCPUs (AMD EPYC)."]}}